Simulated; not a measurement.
{"material": "amorphous La₂Hf₂O₇", "defect": "W in place of Hf", "method": "These results are calculated by density functional theory, in the hybrid HSE06 unless a key names another functional. The film is modelled by 6 periodic cells, with no surface, which were chosen from 8 for a low energy and a wide gap. First the learned potential PET-MAD-S 1.6 quenched them from the melt at about 80 K/ps, with springs to keep hot anions from pairing. r²SCAN then aged each by keeping whichever of over 100 local disturbances lowered it, and r²SCAN+rVV10 relaxed it to zero stress. Plain r²SCAN then relaxed its atoms once more. Each site is a random Hf atom of a cell. The film only relaxes about the defect, and isn't melted or annealed with it, so an impurity that was there during growth may be bonded otherwise. Our plane-wave PAW DFT code relaxed each charge at fixed volume and spin, first in r²SCAN (500 eV) from distorted starts and from the neighbouring charges' structures, and then in HSE06 (450 eV) from the best of those, at Γ. Spin–orbit coupling and zero-point motion are left out. Charged cells have Kumagai and Oba's correction, and vertical levels that of Gake et al., both in our own code, with the film's dielectric constants from perturbation theory in r²SCAN, at Γ in one to three of its cells.", "known_error": "In our tests, mostly on vacancies, H and main-group guests in oxides and nitrides, a site's thermodynamic level in HSE06 moved by 0.05 eV in VASP at the same structures (root mean square), by 0.2 in a cell four times as large, and by 0.2 with 60% more starts, which moved a mean of six sites by 0.1. Most hardly moved, and a few by 1 eV or more. Those starts moved HSE06's vertical levels by 0.4 eV, and formation energies in both HSE06 and r²SCAN by 0.2, apart from two sites in Si₃N₄. Where we compared them, HSE06's gaps of such cells lay from about 1.5 eV under measured ones (SiO₂ and AlN) to about 1 over (Nb₂O₅), so whether a level near an edge is in a real film's gap isn't settled.", "check_against_measurements": "In HSE06, eleven vertical levels in amorphous oxides were 0.9 eV from measured absorption, photoemission and detrapping energies (root mean square), which misses our bar of 0.6, though an absorption also has the attraction that these leave out. The error in a change was 1.2 eV, against 2.1 for predicting none. HSE06's thermodynamic levels in two silicate glasses failed against redox potentials in melts: under 80% of pairs were in order, and changes were worse than predicting none. A melt compensates each charge and these cells don't, and the errors follow the defect's charge, by about 1 eV for each unit.", "definitions": "A level is the Fermi level at which two relaxed charges are equal in energy, whatever barrier lies between them. A vertical level keeps the atoms of its first charge, and has no attraction between electron and hole. Each method's edges are its own highest filled and lowest empty levels of the same cell with nothing added. They can be tail states, and they and the film's own traps can lie on the miscoordinated atoms that a fast quench leaves. U is the level at which a charge gains an electron less that at which it loses one. It is given only at sites where every carrier is on or beside the defect, and the spin on the W changes in both steps with no bond between anions made or broken, so its mean needn't be the difference of the mean levels. A carrier counts as spread if under about half of it lies in a sphere of 15 atoms' volume. So small a cell can't hold a shallow, hydrogen-like state. A state with no unpaired electron is spin-restricted. Each method has its own state of each charge, which is the lowest that it found, except that one with a spread carrier has to be 0.7 eV lower to count, and one with a carrier trapped elsewhere 0.5 eV. Charges that weren't tried can be lower, as the film itself can trap further carriers. A bond is any contact within 0.45 Å of the covalent radii's sum that no third atom bridges at over 80°. Formation energies have the Fermi level at the method's own valence edge, and exchange atoms with bcc W and hcp Hf. They leave out what the glass itself gained, where undoing the defect shows a gain. If the W held all the change, its formal valence would be the charge plus 4. An atom's spin or share is that in its Voronoi cell.", "charges_tried": ["+2", "+1", "0", "−1"], "site": "6 of 6", "place_angstrom": [9.27, 10.2, 3.89], "bonds_of_the_Hf_that_was_there_in_r2scan": "O at 2.04, O at 2.06, O at 2.09, O at 2.09, O at 2.12, O at 2.15 Å", "the_host_cells_atoms_by_number_of_bonds_in_r2scan": {"Hf": {"5": 4, "6": 14, "7": 2}, "La": {"6": 4, "7": 9, "8": 5, "9": 2}, "O": {"2": 1, "3": 21, "4": 42, "5": 6}}, "structure_before_relaxing_made_from_the_r2scan_host": {"lattice_angstrom": [[11.973, 0.012, -0.016], [0.012, 11.508, 0.212], [-0.016, 0.212, 11.864]], "positions_angstrom": {"Hf1": [10.9, 8.78, 0.99], "Hf2": [3.92, 0.86, 1.84], "Hf3": [9.45, 5.46, 1.8], "Hf4": [8.65, 1.18, 5.83], "Hf5": [4.25, 6.59, 11.87], "Hf6": [7.17, 8.14, 1.82], "Hf7": [6.09, 4.37, 1.38], "Hf8": [9.15, 7.22, 5.05], "Hf9": [11.03, 8.84, 9.64], "Hf10": [0.16, 7.12, 3.67], "Hf11": [0.61, 10.91, 2.6], "Hf12": [4.72, 2.57, 11.09], "Hf13": [8.32, 10.14, 11.08], "Hf14": [2.32, 0.95, 8.49], "Hf15": [7.51, 0.7, 1.78], "Hf16": [5.43, 7.11, 8.13], "Hf17": [0.5, 5.85, 0.44], "Hf18": [10.63, 4.83, 9.7], "Hf19": [2.55, 6.43, 5.72], "La20": [7.87, 6.75, 10.68], "La21": [3.52, 3.91, 7.59], "La22": [8.17, 9.4, 7.57], "La23": [10.73, 2.1, 3.0], "La24": [4.81, 10.02, 10.86], "La25": [6.11, 0.85, 8.06], "La26": [2.03, 1.14, 5.18], "La27": [2.38, 4.13, 2.82], "La28": [5.77, 9.95, 4.69], "La29": [3.11, 8.36, 2.64], "La30": [7.88, 4.62, 7.47], "La31": [3.19, 9.53, 7.08], "La32": [0.95, 2.59, 11.42], "La33": [10.92, 1.36, 8.3], "La34": [1.48, 6.65, 9.14], "La35": [11.65, 9.63, 6.37], "La36": [8.36, 2.73, 11.12], "La37": [5.54, 2.18, 4.71], "La38": [11.76, 4.17, 5.85], "La39": [5.72, 6.07, 4.36], "O40": [1.28, 5.56, 4.44], "O41": [7.33, 2.75, 6.08], "O42": [3.36, 7.13, 7.6], "O43": [3.71, 10.76, 5.29], "O44": [0.57, 4.78, 10.4], "O45": [0.65, 4.05, 1.26], "O46": [6.18, 4.0, 3.33], "O47": [9.81, 8.0, 6.74], "O48": [10.39, 4.13, 7.82], "O49": [10.37, 5.54, 11.78], "O50": [1.6, 6.52, 2.13], "O51": [5.59, 8.24, 2.98], "O52": [10.62, 2.73, 10.26], "O53": [3.95, 7.62, 4.88], "O54": [0.37, 1.1, 1.44], "O55": [0.27, 11.3, 4.45], "O56": [4.21, 1.91, 6.73], "O57": [7.97, 4.56, 0.73], "O58": [7.68, 6.02, 5.65], "O59": [5.67, 0.47, 2.84], "O60": [3.89, 11.07, 8.88], "O61": [7.95, 8.91, 4.85], "O62": [5.5, 5.18, 7.59], "O63": [4.57, 0.56, 11.78], "O64": [6.98, 10.54, 9.57], "O65": [6.76, 0.09, 5.89], "O66": [8.96, 8.67, 9.75], "O67": [10.04, 4.19, 3.05], "O68": [8.24, 6.74, 2.93], "O69": [0.88, 0.83, 9.75], "O70": [9.0, 8.17, 0.66], "O71": [8.63, 1.03, 7.84], "O72": [10.56, 8.61, 4.11], "O73": [3.9, 8.3, 0.52], "O74": [3.51, 2.04, 3.46], "O75": [5.0, 4.6, 11.41], "O76": [1.57, 5.28, 7.17], "O77": [6.25, 2.41, 9.78], "O78": [0.03, 8.04, 11.41], "O79": [7.87, 0.39, 11.73], "O80": [1.45, 2.37, 7.29], "O81": [3.27, 2.47, 9.64], "O82": [7.38, 6.99, 8.41], "O83": [0.79, 8.71, 8.48], "O84": [0.81, 2.84, 4.17], "O85": [2.38, 6.3, 11.37], "O86": [0.66, 8.92, 2.25], "O87": [4.34, 5.53, 1.93], "O88": [7.73, 10.12, 2.48], "O89": [8.55, 4.74, 9.77], "O90": [3.21, 2.45, 0.76], "O91": [10.98, 6.78, 9.23], "O92": [10.46, 10.18, 11.24], "O93": [8.55, 0.73, 3.67], "O94": [9.59, 10.79, 5.82], "O95": [1.53, 11.2, 7.26], "O96": [5.04, 7.38, 10.07], "O97": [10.53, 10.5, 2.21], "O98": [6.37, 6.52, 0.77], "O99": [2.69, 10.86, 2.4], "O100": [8.95, 1.99, 1.43], "O101": [11.03, 6.82, 1.89], "O102": [10.78, 6.1, 4.76], "O103": [10.59, 10.38, 8.38], "O104": [6.18, 2.34, 0.9], "O105": [5.63, 8.85, 7.11], "O106": [10.41, 2.08, 5.74], "O107": [6.72, 9.26, 11.9], "O108": [1.3, 8.08, 5.16], "O109": [3.8, 4.85, 5.26], "W110": [9.27, 10.2, 3.89]}}, "gap_in_hse06_ev": 5.37, "gap_in_r2scan_ev": 4.3, "levels": [{"charges": "+2/+1", "above_valence_edge_in_hse06_ev": 2.97, "below_conduction_edge_in_hse06_ev": 2.4, "above_valence_edge_in_r2scan_ev": 2.34}, {"charges": "+1/0", "above_valence_edge_in_hse06_ev": 3.49, "below_conduction_edge_in_hse06_ev": 1.88, "above_valence_edge_in_r2scan_ev": 2.84}, {"charges": "0/−1", "above_valence_edge_in_hse06_ev": 4.26, "below_conduction_edge_in_hse06_ev": 1.11, "above_valence_edge_in_r2scan_ev": 3.52}], "vertical_levels": [{"from_charge": "+2", "to_charge": "+1", "above_valence_edge_in_hse06_ev": 4.04, "below_conduction_edge_in_hse06_ev": 1.33}, {"from_charge": "+1", "to_charge": "+2", "above_valence_edge_in_hse06_ev": 1.91, "below_conduction_edge_in_hse06_ev": 3.46}, {"from_charge": "+1", "to_charge": "0", "above_valence_edge_in_hse06_ev": 4.57, "below_conduction_edge_in_hse06_ev": 0.79}, {"from_charge": "0", "to_charge": "+1", "above_valence_edge_in_hse06_ev": 2.38, "below_conduction_edge_in_hse06_ev": 2.99}, {"from_charge": "0", "to_charge": "−1", "above_valence_edge_in_hse06_ev": 5.27, "below_conduction_edge_in_hse06_ev": 0.1}, {"from_charge": "−1", "to_charge": "0", "above_valence_edge_in_hse06_ev": 3.18, "below_conduction_edge_in_hse06_ev": 2.19}], "u_by_charge_in_hse06_ev": {"+1": 0.53, "0": 0.77}, "states_in_hse06": [{"charge": "+2", "unpaired_electrons": 0, "lowest_of_the_charges_tried_at_fermi_levels": "below 2.97 eV", "formation_energy_in_r2scan_ev": 0.74, "correction_included_in_hse06_ev": 0.17, "bonds_of_the_added_W": "O at 1.84, O at 1.90, O at 1.92, O at 1.92, O at 1.93, O at 2.01 Å", "unpaired_electrons_tried_in_either_method": [0], "starts": {"HSE06": 1, "r²SCAN": 6}, "largest_force_ev_per_angstrom": 0.04, "relaxed_positions_of_atoms_that_moved_over_0.15_angstrom": {"O41": [7.45, 2.83, 5.95], "O55": [0.44, 11.26, 4.48], "O61": [8.02, 9.02, 4.7], "O72": [10.42, 8.69, 3.98], "O94": [9.69, 10.79, 5.53], "O97": [10.46, 10.59, 2.41]}}, {"charge": "+1", "unpaired_electrons": 1, "carriers": "on or beside the defect", "lowest_of_the_charges_tried_at_fermi_levels": "above 2.97 eV and below 3.49 eV", "formation_energy_in_r2scan_ev": 3.08, "correction_included_in_hse06_ev": 0.01, "bonds_of_the_added_W": "O at 1.94, O at 1.95, O at 1.98, O at 1.99, O at 1.99, O at 2.03 Å", "atoms_with_most_spin": [{"atom": "W110", "spin": 0.7}], "unpaired_electrons_tried_in_either_method": [1], "starts": {"HSE06": 1, "r²SCAN": 7}, "largest_force_ev_per_angstrom": 0.018, "relaxed_positions_of_atoms_that_moved_over_0.15_angstrom": {"O94": [9.58, 10.73, 5.67]}}, {"charge": "0", "unpaired_electrons": 2, "carriers": "on or beside the defect", "lowest_of_the_charges_tried_at_fermi_levels": "above 3.49 eV and below 4.26 eV", "formation_energy_in_r2scan_ev": 5.92, "bonds_of_the_added_W": "O at 1.96, O at 2.01, O at 2.03, O at 2.05, O at 2.10, O at 2.17 Å", "atoms_with_most_spin": [{"atom": "W110", "spin": 1.41}], "other_minima": [{"uncorrected_energy_over_this_in_hse06_ev": 0.5, "unpaired_electrons": 0}], "unpaired_electrons_tried_in_either_method": [0, 2], "starts": {"HSE06": 2, "r²SCAN": 11}, "largest_force_ev_per_angstrom": 0.014}, {"charge": "−1", "unpaired_electrons": 3, "carriers": "on or beside the defect", "lowest_of_the_charges_tried_at_fermi_levels": "above 4.26 eV", "formation_energy_in_r2scan_ev": 9.44, "correction_included_in_hse06_ev": 0.14, "bonds_of_the_added_W": "O at 2.08, O at 2.08, O at 2.10, O at 2.14, O at 2.14, O at 2.21 Å", "atoms_with_most_spin": [{"atom": "W110", "spin": 2.06}, {"atom": "O72", "spin": 0.13, "from_the_added_atom_angstrom": 2.1, "bonds": "W at 2.08, Hf at 2.15, Hf at 2.17, La at 2.67 Å"}, {"atom": "O88", "spin": 0.12, "from_the_added_atom_angstrom": 2.1, "bonds": "W at 2.10, Hf at 2.11, Hf at 2.11, La at 3.02 Å"}, {"atom": "O97", "spin": 0.11, "from_the_added_atom_angstrom": 2.1, "bonds": "Hf at 2.10, Hf at 2.13, W at 2.14, La at 3.13 Å"}], "other_minima": [{"uncorrected_energy_over_this_in_hse06_ev": 0.1, "unpaired_electrons": 1}, {"uncorrected_energy_over_this_in_hse06_ev": 0.15, "unpaired_electrons": 3}], "unpaired_electrons_tried_in_either_method": [1, 3], "starts": {"HSE06": 3, "r²SCAN": 9}, "largest_force_ev_per_angstrom": 0.02, "relaxed_positions_of_atoms_that_moved_over_0.15_angstrom": {"La23": [10.67, 1.99, 3.09], "O55": [0.43, 11.29, 4.49], "O93": [8.38, 0.72, 3.71]}}]}